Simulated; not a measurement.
{"formula": "LiAc2TcO6", "space_group": "P2_1/c", "property": "electric field gradients and quadrupole couplings", "method": {"name": "r²SCAN", "program": "dft", "known_error": "In our tests on 74 crystals, none a known magnet or with a U, 83 quadrupole couplings lay typically 10% from the measured ones, but small ones can be far off, and in four salts with nearly degenerate d orbitals Fe's Mössbauer splittings were mostly 1.6 to 3 times too large."}, "notes": ["The gradients are for atoms at rest. Vzz is the tensor's principal value of largest size. A coupling is the size of eQVzz/h, for the isotope's tabulated quadrupole moment Q (Stone, IAEA, INDC(NDS)-0833, 2021). A site's number counts its element's sites in the structure's order.", "We haven't compared a gradient at Ac with measurement, so the known error doesn't cover it.", "The values leave out spin–orbit coupling.", "The remaining notes are on the crystal's structure and ground state.", "r²SCAN can choose the wrong magnetic order, or give one to a crystal that really has none."], "caution": "Some of these results are doubtful; see the notes after them.", "values": {"sites": {"Li": {"Vzz_1e21_V_per_m2": 0.073, "asymmetry": 0.83, "isotope": "7Li", "quadrupole_coupling_size_MHz": 0.071, "highest_NQR_line_MHz": 0.039}, "Ac": {"Vzz_1e21_V_per_m2": -14.5, "asymmetry": 0.35}, "Tc": {"Vzz_1e21_V_per_m2": -11.1, "asymmetry": 0.11, "isotope": "99Tc", "quadrupole_coupling_size_MHz": 34.7, "highest_NQR_line_MHz": 5.78}, "O1": {"Vzz_1e21_V_per_m2": -2.61, "asymmetry": 0.1, "isotope": "17O", "quadrupole_coupling_size_MHz": 1.62, "highest_NQR_line_MHz": 0.484}, "O2": {"Vzz_1e21_V_per_m2": 3.23, "asymmetry": 0.3, "isotope": "17O", "quadrupole_coupling_size_MHz": 2.0, "highest_NQR_line_MHz": 0.59}, "O3": {"Vzz_1e21_V_per_m2": -2.58, "asymmetry": 0.35, "isotope": "17O", "quadrupole_coupling_size_MHz": 1.6, "highest_NQR_line_MHz": 0.469}}}, "structure": {"cell": {"a": 5.738, "b": 5.644, "c": 9.768, "beta": 126.15}, "sites": [["Li", "2a", 0, 0, 0], ["Ac", "4e", 0.2525, 0.0132, 0.7485], ["Tc", "2d", 0.5, 0, 0.5], ["O", "4e", 0.1984, 0.002, 0.2594], ["O", "4e", 0.2758, 0.7305, 0.035], ["O", "4e", 0.3065, 0.2463, 0.0311]], "relaxed_in": "r²SCAN", "starting_structure": "a calculated one from the Alexandria database"}, "ground_state": {"method": "r²SCAN", "program": "dft", "energy_above_hull_meV_per_atom": 0, "magnetic_order": "antiferromagnetic"}, "notes_on_the_results": {"notes": ["The gradients are those of the magnetic state, whose order, uneven filling of the orbitals or slight distortion can give a site a gradient or an asymmetry that the structure's symmetry forbids. Where it makes a site's atoms differ, the largest is given. Vzz runs from +0.069 to +0.073 at Li, from −14.5 to −13.5 at Ac, from −11.1 to −10.5 at Tc and from −2.61 to −2.50 at O1. An NQR line leaves out the hyperfine field of that order, which would split it.", "Where the asymmetry is near 1, Vzz's sign and axis say little.", "The remaining notes are on the crystal's structure and ground state.", "In its magnetic order, a distortion shifts atoms by up to 0.01 Å, which is averaged out in the structure that is given.", "The ground state's band edges weren't searched for again with spin–orbit coupling, so its gap with that may be too wide.", "Without a U, the gap in r²SCAN of a compound with moments on an open d shell can be several times too narrow."]}, "run_times": {"this_property": ["r²SCAN single point with electric field gradients (40 atoms, 180 k-points, spin-polarised): 3.5 min on 16 vCPUs (Intel Xeon)."]}}